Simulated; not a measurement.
{"formula": "Sr2SiO4", "space_group": "Pnma", "property": "core-level shift in X-ray photoemission", "of": {"line": "Sr 3d", "reference": "strontium, in space group 225"}, "method": {"name": "r²SCAN without spin–orbit coupling, with a core electron taken out of one atom in a supercell of 56 atoms, and the valence electrons relaxed (ΔSCF). Our own script subtracts the reference crystal's result", "program": "VASP 6.6.1, with our DFT code and pydefect 0.10.1 for a charged supercell's images", "known_error": "In our tests on 16 lines of oxides with a gap, 11 shifts were 0.4 to 1.5 eV above the measured ones, by 1.1 on average, and the others, which were Ti's and those of the narrow-gap Bi₂O₂Se, were up to 0.8 below them."}, "notes": ["The hole leaves the supercell charged. The screening part includes a correction of +0.72 eV for its periodic images, with the electrons' permittivity of 3.1 to 3.2 that our DFT code gives in r²SCAN.", "Counted from the valence band's top, as the known error's measurements of such crystals are too, a shift tells as much of that top as of the atom's charge. Counted from the Fermi level, as most spectra are, the line would lie higher by up to that top's real distance from the conduction band. The top is r²SCAN's, whose error differs between kinds of state, so a small shift between two crystals with unlike tops may be the functional's.", "The sites of Sr are numbered as the structure lists them, and a value without a site is the mean over its atoms.", "A positive shift is a higher binding energy than the reference's. The initial-state part is from the level's depth in the ground state, and the screening part is positive where the hole is screened less well than in the reference. Satellites, vibrations and surfaces are left out.", "The level's depth is from the crystal's own cell, and the screening part from two runs of the supercell with the same settings, with the hole and without. There the hole's atom is a species of its own, and the others may have softer PAW files.", "The reference was calculated at its measured structure.", "The remaining notes are on the crystal's structure and ground state.", "A real form can lie above another if it is made at high pressure or temperature. DFT can also misrank two forms, as r²SCAN puts rutile above anatase, and hcp Co above bcc.", "The gap in r²SCAN is typically 20 to 30% too narrow, by our tests."], "caution": "The crystal's structure or ground state is in some doubt; see the notes after the results.", "structure": {"cell": {"a": 7.076, "b": 5.601, "c": 9.82}, "sites": [["Sr", "4c", 0.0038, 0.25, 0.1965], ["Sr", "4c", 0.3449, 0.25, 0.9253], ["Si", "4c", 0.2788, 0.25, 0.5795], ["O", "4c", 0.0072, 0.25, 0.9259], ["O", "4c", 0.1844, 0.25, 0.426], ["O", "8d", 0.1982, 0.012, 0.6549]], "relaxed_in": "r²SCAN", "starting_structure": "a calculated one from the Materials Project"}, "values": {"binding_energy_from_the_valence_band_top_eV": 131.48, "binding_energy_shift_eV": -2.72, "initial_state_part_eV": -4.69, "screening_part_eV": 1.97, "binding_energy_from_the_valence_band_top_by_site_eV": {"Sr1": 130.98, "Sr2": 131.97}, "binding_energy_shift_by_site_eV": {"Sr1": -3.22, "Sr2": -2.22}, "initial_state_part_by_site_eV": {"Sr1": -5.22, "Sr2": -4.17}, "screening_part_by_site_eV": {"Sr1": 2.0, "Sr2": 1.94}, "counted_from": "the valence band's top", "reference_counted_from": "the Fermi level"}, "ground_state": {"method": "r²SCAN", "program": "our DFT code", "energy_above_hull_meV_per_atom": 6, "magnetic_order": "none"}, "notes_on_the_results": {"notes": ["The remaining notes are on the crystal's structure and ground state.", "The crystal lies 6 meV per atom above another structure of this formula, one from the Materials Project in space group P2_1/c."]}, "run_times": {"this_property": ["Our DFT code, r²SCAN DFPT permittivity and Born charges with their ground state (28 atoms, 24 k-points): 60 s on 16 vCPUs (AMD EPYC).", "pydefect, image-charge correction: 1 s on 4 vCPUs (Intel Xeon).", "Its runs, timed or not, include those on its reference."]}}